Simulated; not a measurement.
{"formula": "TiAl", "space_group": "Cmcm", "property": "Bader charges", "method": {"name": "r²SCAN, with Bader's analysis of the density", "program": "our DFT code", "known_error": "In our tests on over 100 crystals, our DFT code's and VASP's mean charges of an element differed by 0.01 e in the median, and by about 0.3 e at most, in perchlorates, where our DFT code's match a calculation with all the electrons."}, "notes": ["A Bader charge is not an oxidation state: in a salt it's usually smaller, and in an alloy it also counts how the atoms share the space.", "Our own script averages the atoms' charges, and gives any maximum of the density on a bond between two like atoms of a non-metal or metalloid to those atoms.", "Electrons between the atoms, as in an electride, count as an atom's unless the density has a maximum there."], "caution": "The crystal's structure or ground state is in some doubt; see the notes after the results.", "values": {"mean_charges_e": {"Ti": 0.91, "Al": -0.91}, "mean_basin_volumes_Å3": {"Ti": 13.0, "Al": 19.7}}, "structure": {"cell": {"a": 3.002, "b": 10.435, "c": 4.172}, "sites": [["Ti", "4c", 0, 0.1672, 0.25], ["Al", "4c", 0, 0.4277, 0.25]], "relaxed_in": "r²SCAN", "starting_structure": "a calculated one from the Alexandria database"}, "ground_state": {"method": "r²SCAN", "program": "our DFT code", "energy_above_hull_meV_per_atom": 55, "magnetic_order": "none"}, "notes_on_the_results": {"notes": ["The remaining notes are on the crystal's structure and ground state.", "The crystal lies 55 meV per atom above another structure of this formula, one from the Materials Project in space group P4/mmm."]}, "run_times": {"this_property": ["Our DFT code, r²SCAN single point with Bader charges (4 atoms, 3,600 k-points): 25 s on 4 vCPUs (Intel Xeon)."]}}